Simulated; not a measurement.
{"formula": "Nb5SnGe2", "space_group": "I4/mcm", "property": "Mössbauer parameters", "of": {"nucleus": "119Sn"}, "method": {"name": "r²SCAN", "program": "dft", "known_error": "In our tests its isomer shifts missed 27 measured ones by 0.12 mm/s on average, and its splittings were typically a quarter off, and too large for tin(II)."}, "notes": ["The parameters are for atoms at rest. Velocities are for the γ ray of 23.87 keV. The splitting has the sign of eQVzz, for the excited level's tabulated quadrupole moment Q of −132 mb (Stone, IAEA, INDC(NDS)-0833, 2021).", "The isomer shift is against CaSnO₃ or SnO₂, from the density at the nucleus by a straight line that is fitted to the measured shifts of 27 sites. How well it ranks similar crystals hasn't been tested.", "Spin–orbit coupling is left out, which can move the gradients at and beside Sn. In our tests it moved some heavy elements' by next to nothing, and Bi's in Bi₂Se₃ by over half."], "values": {"sites": {"Sn": {"isomer_shift_mm_per_s": 1.52, "quadrupole_splitting_mm_per_s": -0.43, "Vzz_1e21_V_per_m2": 5.14, "asymmetry": 0, "Vzz_axis": "along c (towards a neighbouring Nb)"}}}, "structure": {"cell": {"a": 6.82, "c": 12.158}, "sites": [["Nb", "4c", 0, 0, 0], ["Nb", "16l", 0.1592, 0.6592, 0.1469], ["Sn", "4a", 0, 0, 0.25], ["Ge", "8h", 0.3633, 0.8633, 0]], "relaxed_in": "r²SCAN", "starting_structure": "a calculated one from the Alexandria database"}, "ground_state": {"method": "r²SCAN", "program": "dft", "energy_above_hull_meV_per_atom": 0, "magnetic_order": "none"}, "notes_on_the_results": {"notes": ["By Löwdin's projections, Sn's valence shell holds 1.20 s and 3.02 p electrons, of which the p orbital along the axis of Vzz holds 0.99 electrons, and the two across it 1.02 each on average. These counts move charge from anions to cations, so they compare only between sites with like neighbours, and to about 0.03 electron. In our tests an imbalance of under 0.2 electron followed the gradient poorly. In a few test crystals an s electron was worth about +3.6 mm/s of shift, and a p electron −0.4."]}, "run_times": {"this_property": ["r²SCAN single point with electric field gradients (16 atoms, 800 k-points): 9 s on 16 vCPUs (AMD EPYC).", "r²SCAN single point with electric field gradients (16 atoms, 300 k-points): 20 s on 4 vCPUs (AMD EPYC).", "r²SCAN single point (16 atoms, 300 k-points): 31 s on 4 vCPUs (AMD EPYC).", "Together these used 5.8 vCPU-minutes."]}}